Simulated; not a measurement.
{"formula": "Ca2ScRuO6", "space_group": "P2_1/c", "property": "Bader charges", "method": {"name": "r²SCAN, with Bader's analysis of the density", "program": "our DFT code", "known_error": "In our tests on over 100 crystals, our DFT code's and VASP's mean charges of an element differed by 0.01 e in the median, and by about 0.3 e at most, in perchlorates, where our DFT code's match a calculation with all the electrons."}, "notes": ["A Bader charge is not an oxidation state: in a salt it's usually smaller, and in an alloy it also counts how the atoms share the space.", "Our own script averages the atoms' charges, and gives any maximum of the density on a bond between two like atoms of a non-metal or metalloid to those atoms.", "The remaining notes are on the crystal's structure and ground state.", "r²SCAN can choose the wrong magnetic order, or give one to a crystal that really has none."], "caution": "The crystal's structure or ground state is in some doubt; see the notes after the results.", "values": {"mean_charges_e": {"Ca": 1.6, "Sc": 2.08, "Ru": 2.14, "O": -1.24}, "mean_basin_volumes_Å3": {"Ca": 11.5, "Sc": 8.1, "Ru": 9.7, "O": 12.9}}, "structure": {"cell": {"a": 5.436, "b": 5.6, "c": 9.466, "beta": 124.83}, "sites": [["Ca", "4e", 0.2629, 0.0534, 0.7497], ["Sc", "2a", 0, 0, 0], ["Ru", "2d", 0.5, 0, 0.5], ["O", "4e", 0.1656, 0.0298, 0.2589], ["O", "4e", 0.2586, 0.6962, 0.0476], ["O", "4e", 0.358, 0.2127, 0.0504]], "relaxed_in": "r²SCAN", "starting_structure": "a calculated one from the Alexandria database"}, "ground_state": {"method": "r²SCAN", "program": "our DFT code", "energy_above_hull_meV_per_atom": 0, "magnetic_order": "antiferromagnetic"}, "notes_on_the_results": {"notes": ["The remaining notes are on the crystal's structure and ground state.", "Without a U, the gap in r²SCAN of a compound with moments on an open d shell can be several times too narrow.", "The ground state leaves out spin–orbit coupling, which is strong on Ru, and can change or remove the moments, and with them the order and any gap."]}, "run_times": {"this_property": ["Our DFT code, r²SCAN single point with Bader charges (20 atoms, 168 k-points, spin-polarised): 42 s on 16 vCPUs (AMD EPYC)."]}}